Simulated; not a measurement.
{"molecule": "Te(NMe2)2", "what": "The cross section and rate for the ionisation of bis(dimethylamido)tellurium by electrons, with its polarisability, in the gas", "formula": "C4H12N2Te", "ligands": {"NMe2": "dimethylamido"}, "about": "Each species is calculated as one molecule in vacuum, in its lowest form found. Molecules are chosen to fill series, and some have never been made.", "series": ["The ions of M(NMe2)2, in the gas", "The ions of Te(NMe2)X, in the gas", "The ions of TeX2, in the gas", "The ions of TeH₂₋ₙ(NMe2)ₙ, in the gas", "The ions of TeCl₂₋ₙ(NMe2)ₙ, in the gas", "The ions of Te(NMe2)₂₋ₙ(OH)ₙ, in the gas"], "method": {"structure": "The lowest form found of the neutral, a singlet, from starts that the learned potential OrbMol-v2 proposed. It was relaxed in ωB97X-D3(BJ), in PySCF.", "cross_section": "The binary-encounter-Bethe (BEB) model of Kim and Rudd (Phys. Rev. A 50, 3954), a formula with no fitted constant, on the binding and kinetic energies of Hartree–Fock orbitals from PySCF 2.15.1. Those are in def2-TZVP. The level with the largest share (93%) of the orbital that ωB97X-D3(BJ)'s ion lacks is moved to ωB97M-V's vertical ionisation energy, as is any that lies above that, and the others keep Hartree–Fock's energies, which are often too deep. The rates depend strongly on those levels, so they're rougher than the peak. It's the total over all the ions that a collision gives, but leaves out excitation followed by autoionisation. Orbitals of like energies are listed together. Atoms beyond Ne have that basis uncontracted, and SBKJC core potentials, after Huo and Kim (Chem. Phys. Lett. 319, 576). Ionisation from those cores is left out.", "on_G₀W₀'s_levels": "The same sum, on ωB97X-D3(BJ)'s orbitals in that basis, with their binding energies from PySCF's G₀W₀ (density-fitted, by analytic continuation), and with no level moved. Each estimates a band of the photoelectron spectrum, without spin–orbit coupling, though beyond about 20 eV a real band often breaks up into satellites. Levels that DFT puts deeper than 40 eV only keep DFT's energies, and are marked so. A level's make-up is Löwdin's, in the free atoms' orbitals.", "dipole_and_polarisability": "ωB97M-V without its VV10 term, in PySCF, with all electrons in x2c-TZVPPall and diffuse functions. The polarisability is the electronic part alone, from the dipole in small static fields."}, "checks_against_measurements": ["On 13 measured peak cross sections of main-group molecules (etchants, CO2 and halides of Si, Ga, Ge and Sn), BEB on Hartree–Fock's levels is off by a mean of 1.54 Å² (20.6%), and it misses the limits that were set beforehand (20% in values, 50% in their differences, and 85% of those with the right sign). Its mean signed error is -9.8%, and its largest is 3.71 Å². Its differences between related molecules are 38% off, and 10 of the 11 that are clearly not zero have the right sign. On those 13, BEB on G₀W₀'s levels is off by 22.7%, and misses the limits too. On 7 more (alcohols, oxides of nitrogen and C2H2), which are too few to judge, the two are off by 12.5% and 20.6%, or 16.1% and 19.5% with a rough value for SiMe4.", "The rates, and the cross sections away from the peak, aren't checked.", "On 240 measured photoelectron bands up to 20 eV, of 50 small closed-shell molecules with no metal (matched in order), G₀W₀ is off by a mean of 0.24 eV (1.6%) and at most 1.0 eV, which passes the limit of 3% that was set beforehand. On 58 measured first bands of closed shells, many with heavy atoms, G₀W₀ is off by a mean of 0.15 eV (1.3%) and at most 0.5 eV, which passes the limit of 3% that was set beforehand. Radicals' aren't checked.", "On 16 measured polarisabilities (of hydrides, halides, three metallocenes and OsO4), ωB97M-V is off by a mean of 0.31 Å³ (3.6%), which passes the limit of 6% that was set beforehand, as do its trends. It had no case like this one, so this counts as unchecked."], "doubts": ["Some of these results are doubtful; see the notes after them."], "vertical_ionisation_energy_eV": {"ωB97M-V": 7.93, "PBE0-D3(BJ)": 7.8, "r²SCAN-D4": 7.45, "B2GP-PLYP-D3(BJ)": 7.83, "CCSD(T)": 7.91}, "Hartree–Fock_orbitals_[binding_eV,kinetic_eV,electrons]": [[8.1, 14.8, 2, "moved to the ionisation energy"], [9.2, 43.7, 2], [10.5, 41.2, 2], [11.5, 27.4, 2], [13.3, 33.9, 2], [13.9, 33.5, 4], [14.5, 28.2, 2], [14.9, 26.5, 2], [15.8, 24.1, 2], [16.4, 33.9, 4], [16.6, 27.5, 2], [17.2, 25.4, 2], [17.3, 28.4, 2], [20.3, 29.1, 2], [22.7, 38.4, 2], [24.1, 28.0, 2], [25.9, 36.9, 4], [32.5, 45.7, 4], [306.1, 436.0, 8], [423.2, 601.9, 4]], "BEB_cross_section_Å²": {"8 eV": 0.0242, "10 eV": 0.841, "12 eV": 1.96, "15 eV": 3.91, "20 eV": 8.13, "30 eV": 14.4, "50 eV": 19.3, "70 eV": 20.2, "100 eV": 19.5, "200 eV": 15.2, "500 eV": 8.83, "1000 eV": 5.32}, "its_peak": {"eV": 70, "Å²": 20.2}, "BEB_rate_coefficient_for_Maxwellian_electrons_m³_per_s": {"kT = 2 eV": {"value": 1e-15, "with_the_methods'_highest_and_lowest_ionisation_energies": [1e-15, 1.3e-15]}, "kT = 3 eV": {"value": 6.2e-15, "with_the_methods'_highest_and_lowest_ionisation_energies": [6.2e-15, 7.2e-15]}, "kT = 5 eV": {"value": 3.3e-14, "with_the_methods'_highest_and_lowest_ionisation_energies": [3.3e-14, 3.6e-14]}, "kT = 10 eV": {"value": 1.5e-13, "with_the_methods'_highest_and_lowest_ionisation_energies": [1.5e-13, 1.6e-13]}}, "on_G₀W₀'s_levels": {"G₀W₀_levels_[binding_eV,kinetic_eV,electrons,make-up]": [[7.9, 15.5, 2, "95% Te 5p"], [8.2, 45.0, 2, "76% N 2p"], [9.3, 42.2, 2, "67% N 2p"], [10.9, 28.9, 2, "39% Te 5p, 26% N 2p"], [12.5, 34.0, 2, "31% C 2p, 30% N 2p"], [13.1, 33.9, 4, "54% C 2p, 33% H 1s"], [13.7, 28.9, 2, "59% C 2p, 38% H 1s"], [14.1, 27.1, 2, "59% C 2p, 38% H 1s"], [14.9, 24.8, 2, "49% C 2p, 27% H 1s"], [15.2, 27.7, 2, "53% C 2p, 26% H 1s"], [15.2, 34.9, 4, "47% C 2p, 29% N 2p"], [15.7, 25.0, 2, "49% C 2p, 24% H 1s"], [16.0, 29.2, 2, "42% C 2p, 28% N 2p"], [18.3, 32.8, 2, "24% C 2p, 24% H 1s"], [20.1, 39.5, 2, "30% H 1s, 23% C 2s"], [21.3, 25.5, 2, "34% Te 5s, 24% N 2p"], [22.9, 38.1, 4, "48% C 2s, 31% H 1s"], [27.6, 46.1, 4, "45% N 2s, 24% C 2s"], [280.1, 435.5, 8, "99% C 1s", "DFT's"], [392.1, 601.4, 4, "100% N 1s", "DFT's"]], "BEB_cross_section_Å²": {"8 eV": 0.0439, "10 eV": 1.17, "12 eV": 2.54, "15 eV": 4.96, "20 eV": 10.0, "30 eV": 17.0, "50 eV": 22.2, "70 eV": 23.0, "100 eV": 21.9, "200 eV": 17.0, "500 eV": 9.76, "1000 eV": 5.87}, "its_peak": {"eV": 68, "Å²": 23.0}, "BEB_rate_coefficient_for_Maxwellian_electrons_m³_per_s": {"kT = 2 eV": 1.4e-15, "kT = 3 eV": 7.9e-15, "kT = 5 eV": 4.1e-14, "kT = 10 eV": 1.8e-13}, "agreement": "Its first level, at 7.87 eV, is 1% below ωB97M-V's vertical ionisation energy without its spin–orbit shift. Its peak is 14% above that on Hartree–Fock's levels, and its rate at kT = 3 eV is 28% above theirs."}, "in_ωB97M-V": {"dipole_moment_D": 1.29, "mean_polarisability_Å³": 16.2}, "atoms_in_ωB97X-D3(BJ)_Å": "Te 0.000 0.000 0.000; C -0.354 -2.700 1.203; N 0.239 -1.977 0.091; C 1.504 -2.545 -0.343; H -1.318 -2.248 1.477; H -0.536 -3.752 0.915; H 0.294 -2.708 2.104; H 2.272 -2.542 0.457; H 1.898 -1.979 -1.200; H 1.357 -3.593 -0.661; C 0.732 0.517 2.839; N 1.149 0.719 1.462; C 2.592 0.676 1.296; H -0.363 0.582 2.915; H 1.170 1.301 3.484; H 1.051 -0.465 3.244; H 3.031 -0.295 1.601; H 2.857 0.858 0.245; H 3.065 1.463 1.912", "notes_on_the_results": {"doubts": ["In r²SCAN-D4, Te(NMe2)2⁺ at the neutral's structure slid away from the electronic state that it started in."]}, "run_times": ["ωB97X-D3(BJ) relaxations of a neutral species, with its vibrations, and its single points in four functionals and with spin–orbit coupling, and its ions at that structure, its Hartree–Fock orbitals and its dipole in small fields, in PySCF (19 atoms): 908 s on 8 vCPUs (AMD EPYC).", "ωB97X-D3(BJ) single points of a neutral and its cation, with the neutral's Hartree–Fock orbitals and G0W0 levels, in PySCF (19 atoms): 130 s on 8 vCPUs (AMD EPYC)."]}